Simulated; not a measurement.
{"film": "amorphous In–Mg–Zn oxide (In:Mg:Zn = 3:1:2)", "defect": "one added H", "series": "Added H atoms in amorphous In–Mg–Zn oxide (In:Mg:Zn = 3:1:2), from site to site", "method": "Plane-wave PAW DFT in our DFT code, at the one k-point (¼, ¼, ¼) and at the film's own fixed lattice. r²SCAN found the structures, with the middle of a smooth cutoff at 330 eV in the searches and then at 540 eV. HSE06, DD-PBE0 and HISS are single points at those structures, at 510 eV. DD-PBE0 has 1/ε∞ = 0.265 of exact exchange, by the film's calculated ε∞, and HISS is a double range-separated hybrid. An even number of electrons was relaxed without spin, and then tested for a lower magnetic state in r²SCAN, but in the hybrids only at saddles with a narrow gap. \"HSE06, relaxed\" is no single point, but has each structure converged again in HSE06. At each charge DFT relaxed starting structures about the site, and for a full shell that stayed there a learned potential proposed more. The lowest form at the site was taken, which needn't be the lowest in the cell. Where hops were searched, it then settled, step by step, into any lower minimum that it reaches with its electrons kept, either over less than 0.2 eV or, if that minimum is no hop away, by a way no higher than its lowest hop. Values are for the settled form unless they say otherwise. H was searched throughout one sphere, of radius 3.5 Å about an O, so its forms lie at different places. At +1 it's a hydroxyl. At −1 it was searched as H⁻ on metal, and separately as a hydroxyl beside two electrons that metals trap within 4.2 Å of the H, and a level takes the lower of those in each method unless it says otherwise. That second search mostly began by drawing two metals together as the O between them made way, or by making room for a lone pair on any Sn, Sb or Ge. It had no learned potential, hops or settling, so how fast its form arises is unknown, and charge 0 wasn't started from it. A hop moves an O or H by over 1.5 Å to another site, or changes what an H is bonded to. It keeps any trapped electrons at every minimum and saddle on its way, and in r²SCAN has a barrier back of at least 0.15 eV. Its barrier is r²SCAN's highest saddle over the start, with no zero-point energy or correction for images. Where it has several, those within 0.1 eV of that one were tested too, and some lower ones, as where its prefactor is large. Its rate adds the waiting time over any of them that lengthens the wait by a quarter or more in some method. An untested one may still be the slowest. A rate is along that one way, and counts no time in any minimum but the start. A hop's end may fall further. A single hop may be undone, so these aren't the activation energies of diffusion. Climbing-image nudged elastic bands (NEBs) ran towards the likeliest neighbouring minima. A saddle was sought at each hump, and any that converged was relaxed down both sides, until saddles, or NEBs with no hump, joined the two ends, or a few rounds had run. The lowest hops found are given, with each sort of end in turn. Rates are from harmonic transition-state theory with quantum modes and no thermal expansion, times Skodje and Truhlar's tunnelling factor for a parabolic barrier. A prefactor is one saddle's rate divided by exp(−barrier/kT), so it includes the zero-point energy, which the barrier leaves out. Every method's rate has r²SCAN's prefactor, in which any other mode within 15 cm⁻¹ of zero counts as 15. The modes are the whole cell's, at the lower cutoff. Structures and charges are r²SCAN's. A metal counts as bonded to O and to H within 2.65 and 2.45 Å for In, 2.65 and 2.45 Å for Mg and 2.5 and 2.25 Å for Zn. A bond to O is broken or made if it passes that by 0.15 Å on both sides. Coordinates are in Å from the O, the vacant site, the H or the middle of two H.", "film's_making": "The film is modelled by 6 cubic and periodic cells of 162 atoms, with no surface and no hydrogen of their own. They're fully oxidised (In at +3, Mg at +2, Zn at +2), so no cation dopes them, and they have no carriers. A learned potential cooled each from a melt, at 30 K/ps from 1,900 to 700 K, at no pressure. Its cations began mixed at random, and cells so small can't show whether they would separate. 1 more of this film's cells was dropped for beginning to crystallise. r²SCAN relaxed the cells to zero pressure, though a cube keeps a shear stress, mostly of 1 to 2 GPa, and aged them: it put a vacancy (neutral, and +2) or a proton at each O, or a hydride beside each metal atom, relaxed, undid that and relaxed again, and kept forms that were over 0.04 eV lower with no O–O or metal–metal bond. A wider search can still find lower ones. A sputtered or ALD film isn't made so, and its structure may differ.", "known_errors": "A random sample of defects was repeated, across some tens of amorphous oxides of In or Sn with various other cations. At the same structures, 55 r²SCAN barriers differed in VASP by 0.04 eV (root mean square; 5% of their mean). Against the RPA at the same structures, 227 barriers differed by 14% of their mean in r²SCAN, 8% in HSE06, 7% in DD-PBE0 and 18% in HISS (root mean squares). On average r²SCAN's were 7% lower, and HISS's 7% higher. The following tests are of the same methods in amorphous In–Ga–Zn oxides, and not in this film. At 34 sites r²SCAN's search was repeated with twice the effort and another seed. Of their 50 lowest barriers, 37 stayed within 0.05 eV. The rest moved by a median of 24%, and three several-fold, mostly as the defect began in another form. At the full cutoff and with opposite finite differences, 12 hops' r²SCAN prefactors moved by 0.08 of a decade (root mean square; 20%), but the harmonic approximation itself wasn't tested. Converged again in cells eight times as large, in r²SCAN at the lower cutoff, 61 barriers moved by 0.10 eV (root mean square; 12% of their mean), and most where the defect rearranges the film widely. Nine more had saddles whose filled level lay over r²SCAN's conduction edge or within 0.3 eV of it, and at least four of those ionised. Even with their electrons kept at the defect, the nine fell by 25% on average (17% in HSE06 at those structures), and two by over 75%. ", "lab_check": "Nothing that this method gives for defects in this film has been checked against measurements. Against six measured amorphous oxides with Sn or Mg, HSE06's gaps were on average 31% too narrow, and HISS's and DD-PBE0's 12 and 15% off (root mean squares). What follows is of the same method in oxides of In, Ga and Zn alone. We found no measurement of single hops in a film, or of H⁻'s, so only H⁺'s long-range diffusion was tested. For H⁺ in crystalline In₂O₃, HSE06's diffusivity at 450 °C was 6 times the measured one, within our bar of 30 times, but its activation energy was 44% (0.21 eV) too high, which misses our bar of 25%. In amorphous InGaZnO₄, HSE06's diffusivity (a geometric mean of eight cells) was off from four measured ones by a factor of 12 (from the logarithms' root mean square), within the bar of 30, being about 12 times too low at 100 °C and 19 times too high at 400. Its activation energy was 54% (0.44 eV) over the slope through those four, which misses the bar of 25%, and the other methods' were 46 to 68% over. The search was widened after the first comparison, in which HSE06 had a factor of 14 and 61%. The four are from one study, by way of a later paper's figure, of films rich in H whose ratio we took to be 1:1:1, and don't lie on one line: deuterium's slope up to 200 °C is 0.89 eV, and H's from 300 °C is 1.29. In crystalline ZnO, where we set no bar as measured slopes disagree, HSE06's diffusivity at 300 °C was about 85 times two measured ones, which traps may lower. Models of films' anneals and transistors' drift that were built on like calculations have missed their tests against measurements.", "cell": {"atoms": "In36 Mg12 Zn24 O90", "side_Å": 12.67, "film's_density_g/cm³": 5.93}, "site": "cell 2, site 157, an O that was chosen at random, apart from its cell's others", "charges": [{"charge": "+1", "start": {"hydrogen_is": "a hydroxyl", "hydrogen": [{"nearest_O_Å": 0.983, "next_O_Å": 1.9, "between_those_O_Å": 2.87, "nearest_O's_metals": "Mg at 2.04 Å (5 O), In at 2.09 Å (5 O), In at 2.39 Å (6 O)", "Bader_charge_e": 0.61}]}, "search": "14 relaxations at neighbouring places, 28 NEBs and 31 saddles", "hops": [{"hop": "the proton moves to another O", "saddles_on_the_way": 6, "at_the_highest": "H turns on its O", "H_moves_Å": [2.38], "film's_change": {"furthest_move": "O by 1.84 Å", "move_over_0.5_Å": "12 O, 3 In, 2 Zn and 2 Mg", "bonds_broken": "4 In–O, 3 Mg–O and 2 Zn–O", "bonds_made": "6 In–O, 1 Mg–O and 3 Zn–O"}, "saddle": {"its_unstable_mode_moves_most": "H", "hydrogen": [{"nearest_O_Å": 0.966, "next_O_Å": 2.23, "between_those_O_Å": 2.69, "nearest_O's_metals": "Mg at 1.97 Å (5 O), In at 2.08 Å (6 O)", "Bader_charge_e": 0.55}], "atoms_within_3.5_Å_of_the_moving_H_xyz": "H 0.00 0.00 0.00; O 0.83 0.16 0.46; O -0.80 -1.97 0.69; Mg 1.36 -1.74 0.48; In 0.04 1.57 1.77; O -0.83 1.32 -1.94; O -1.99 1.24 0.96; In 0.18 -0.43 -2.54; O 1.57 -1.58 -1.51; Mg -2.62 1.15 -0.95; O 1.34 2.85 0.08; Mg -2.72 -1.61 0.64; O -0.78 0.21 3.21; Zn 0.07 3.08 -1.42", "imaginary_wavenumber_cm⁻¹": 232}, "end": {"hydrogen_is": "a hydroxyl", "hydrogen": [{"nearest_O_Å": 1.041, "next_O_Å": 1.46, "between_those_O_Å": 2.49, "nearest_O's_metals": "Mg at 2.01 Å (5 O), In at 2.09 Å (5 O), In at 2.46 Å (6 O)", "Bader_charge_e": 0.63}]}, "end_over_the_start_eV": {"r²SCAN": 0.29, "HSE06": 0.28, "DD-PBE0": 0.28, "HISS": 0.25, "HSE06, relaxed": 0.28}, "barrier_eV": {"r²SCAN": 0.51, "HSE06": 0.46, "DD-PBE0": 0.45, "HISS": 0.42, "HSE06, relaxed": 0.47}, "barrier's_range_across_methods": {"eV": 0.09, "percent_of_their_mean": 20}, "zero-point_change_eV": 0.03, "rates": {"100 °C": {"prefactor_THz": 0.32, "log10_of_the_rate_per_second": {"r²SCAN": 4.6, "HSE06": 5.3, "DD-PBE0": 5.4, "HISS": 5.8, "HSE06, relaxed": 5.1}, "range_in_decades": 1.2, "H's_rate_over_D's": 1.2}, "250 °C": {"prefactor_THz": 0.4, "log10_of_the_rate_per_second": {"r²SCAN": 6.7, "HSE06": 7.2, "DD-PBE0": 7.3, "HISS": 7.5, "HSE06, relaxed": 7.1}, "range_in_decades": 0.9, "H's_rate_over_D's": 1.2}, "400 °C": {"prefactor_THz": 0.45, "log10_of_the_rate_per_second": {"r²SCAN": 7.8, "HSE06": 8.2, "DD-PBE0": 8.3, "HISS": 8.5, "HSE06, relaxed": 8.1}, "range_in_decades": 0.7, "H's_rate_over_D's": 1.2}}}, {"hop": "the proton moves to another O", "saddles_on_the_way": 5, "H_moves_Å": [2.15], "film's_change": {"furthest_move": "O by 1.82 Å", "move_over_0.5_Å": "6 O, 2 In and 2 Zn", "bonds_broken": "3 In–O, 1 Mg–O and 2 Zn–O", "bonds_made": "4 In–O, 1 Mg–O and 4 Zn–O"}, "saddle": {"its_unstable_mode_moves_most": "H", "hydrogen": [{"nearest_O_Å": 1.154, "next_O_Å": 1.3, "between_those_O_Å": 2.44, "nearest_O's_metals": "Zn at 2.11 Å (4 O), In at 2.21 Å (5 O), In at 2.27 Å (6 O)", "Bader_charge_e": 0.59}], "atoms_within_3.5_Å_of_the_moving_H_xyz": "H 0.00 0.00 0.00; O 0.31 1.11 0.02; O -0.28 -1.24 0.28; In 2.04 0.11 0.99; In -1.23 -0.37 1.91; Zn -1.27 1.56 -1.30; O -2.15 -0.19 -1.71; In -0.96 -1.90 -1.79; O 0.83 -0.28 2.72; O 2.67 -1.12 -0.64; In -0.19 2.98 1.21; O -1.65 1.67 2.29; Mg 0.18 -3.29 0.71", "imaginary_wavenumber_cm⁻¹": 658}, "end": {"hydrogen_is": "a hydroxyl", "hydrogen": [{"nearest_O_Å": 0.967, "next_O_Å": 2.5, "between_those_O_Å": 2.85, "nearest_O's_metals": "In at 2.16 Å (6 O), In at 2.23 Å (6 O), Mg at 2.25 Å (5 O)", "Bader_charge_e": 0.56}]}, "end_over_the_start_eV": {"r²SCAN": 0.58, "HSE06": 0.68, "DD-PBE0": 0.68, "HISS": 0.78, "HSE06, relaxed": 0.69}, "barrier_eV": {"r²SCAN": 0.74, "HSE06": 0.77, "DD-PBE0": 0.78, "HISS": 0.85, "HSE06, relaxed": 0.78}, "barrier's_range_across_methods": {"eV": 0.11, "percent_of_their_mean": 13}, "zero-point_change_eV": -0.1, "rates": {"100 °C": {"prefactor_THz": 19.0, "log10_of_the_rate_per_second": {"r²SCAN": 3.3, "HSE06": 2.9, "DD-PBE0": 2.8, "HISS": 1.9, "HSE06, relaxed": 2.8}, "range_in_decades": 1.4, "H's_rate_over_D's": 3.6}, "250 °C": {"prefactor_THz": 7.1, "log10_of_the_rate_per_second": {"r²SCAN": 5.7, "HSE06": 5.5, "DD-PBE0": 5.4, "HISS": 4.7, "HSE06, relaxed": 5.4}, "range_in_decades": 1.0, "H's_rate_over_D's": 2.6}, "400 °C": {"prefactor_THz": 4.2, "log10_of_the_rate_per_second": {"r²SCAN": 7.1, "HSE06": 6.9, "DD-PBE0": 6.8, "HISS": 6.3, "HSE06, relaxed": 6.8}, "range_in_decades": 0.8, "H's_rate_over_D's": 2.1}}}, {"hop": "the proton moves to another O", "saddles_on_the_way": 4, "at_the_highest": "H turns on its O", "H_moves_Å": [3.07], "film's_change": {"furthest_move": "O by 1.83 Å", "move_over_0.5_Å": "7 O, 2 In and 2 Zn", "bonds_broken": "3 In–O, 1 Mg–O and 2 Zn–O", "bonds_made": "4 In–O, 1 Mg–O and 4 Zn–O"}, "saddle": {"its_unstable_mode_moves_most": "H", "hydrogen": [{"nearest_O_Å": 0.982, "next_O_Å": 1.86, "between_those_O_Å": 2.56, "nearest_O's_metals": "Mg at 1.98 Å (5 O), Mg at 2.09 Å (5 O), In at 2.14 Å (5 O)", "Bader_charge_e": 0.62}], "atoms_within_3.5_Å_of_the_moving_H_xyz": "H 0.00 0.00 0.00; O -0.37 -0.83 -0.37; O -0.66 0.91 1.48; Mg -0.68 -1.05 1.69; O 1.94 1.12 0.02; In -1.68 0.08 -1.79; Zn 1.83 0.44 -1.81; O 0.03 0.95 -2.66; Mg -0.56 -2.74 -0.84; In 1.05 2.26 1.61; O 1.13 -0.92 2.64; Zn 2.67 -0.15 1.44; O -2.63 1.88 -1.04; O -0.57 -3.11 1.43", "imaginary_wavenumber_cm⁻¹": 233}, "end": {"hydrogen_is": "a hydroxyl", "hydrogen": [{"nearest_O_Å": 0.966, "next_O_Å": 2.46, "between_those_O_Å": 3.26, "nearest_O's_metals": "Mg at 1.96 Å (4 O), Mg at 2.03 Å (5 O), In at 2.17 Å (5 O)", "Bader_charge_e": 0.56}]}, "end_over_the_start_eV": {"r²SCAN": 0.65, "HSE06": 0.74, "DD-PBE0": 0.75, "HISS": 0.87, "HSE06, relaxed": 0.75}, "barrier_eV": {"r²SCAN": 1.06, "HSE06": 1.12, "DD-PBE0": 1.14, "HISS": 1.27, "HSE06, relaxed": 1.11}, "barrier's_range_across_methods": {"eV": 0.21, "percent_of_their_mean": 18}, "zero-point_change_eV": -0.06, "rates": {"100 °C": {"prefactor_THz": 38.0, "log10_of_the_rate_per_second": {"r²SCAN": -0.7, "HSE06": -1.6, "DD-PBE0": -1.8, "HISS": -3.5, "HSE06, relaxed": -1.5}, "range_in_decades": 2.8, "H's_rate_over_D's": 1.3}, "250 °C": {"prefactor_THz": 31.0, "log10_of_the_rate_per_second": {"r²SCAN": 3.3, "HSE06": 2.7, "DD-PBE0": 2.5, "HISS": 1.3, "HSE06, relaxed": 2.8}, "range_in_decades": 2.0, "H's_rate_over_D's": 1.3}, "400 °C": {"prefactor_THz": 29.0, "log10_of_the_rate_per_second": {"r²SCAN": 5.5, "HSE06": 5.0, "DD-PBE0": 4.9, "HISS": 4.0, "HSE06, relaxed": 5.1}, "range_in_decades": 1.5, "H's_rate_over_D's": 1.2}}}]}, {"charge": "−1", "start": {"hydrogen_is": "H on metal", "hydrogen": [{"nearest_O_Å": 2.3, "its_metals": "In at 1.89 Å (5 O), Mg at 2.02 Å (5 O), In at 2.15 Å (6 O), In at 2.22 Å (5 O)", "Bader_charge_e": -0.54}]}, "search": "22 relaxations at neighbouring places, 13 NEBs and 24 saddles", "ionising": "It can give electrons to the conduction band, as it becomes a hydroxyl. In r²SCAN the lowest such way found has its top 0.60 eV over the start. That is only an upper bound, and has no rate, since the band lies well over its true edge at this k-point.", "hops": [{"hop": "H moves among the metals", "saddles_on_the_way": 2, "H_moves_Å": [2.83], "film's_change": {"furthest_move": "O by 1.38 Å", "move_over_0.5_Å": "3 O", "bonds_broken": "2 In–O and 1 Mg–O", "bonds_made": "1 In–O and 1 Mg–O"}, "saddle": {"its_unstable_mode_moves_most": "H", "hydrogen": [{"nearest_O_Å": 2.255, "its_metals": "In at 1.72 Å (4 O)", "Bader_charge_e": -0.34}], "atoms_within_3.5_Å_of_the_moving_H_xyz": "H 0.00 0.00 0.00; In 1.67 0.39 -0.07; O -2.11 0.75 0.23; O -0.07 -2.19 0.51; In -2.01 -1.48 0.07; In -1.20 1.75 -1.36; O 0.86 2.28 -0.77; O 1.98 -1.11 -1.63; Mg 0.20 -1.20 -2.57; O -0.27 1.27 2.55; O -0.12 0.85 -2.91; O -1.91 -1.35 -2.31; O -2.04 -1.32 2.26; In -2.25 0.77 2.44; Zn -0.28 -2.35 2.47; O 3.21 0.10 1.27", "imaginary_wavenumber_cm⁻¹": 128}, "end": {"hydrogen_is": "H on metal", "hydrogen": [{"nearest_O_Å": 2.149, "its_metals": "In at 1.72 Å (4 O), In at 2.38 Å (5 O)", "Bader_charge_e": -0.33}]}, "end_over_the_start_eV": {"r²SCAN": 0.12, "HSE06": 0.04, "DD-PBE0": 0.02, "HISS": -0.13, "HSE06, relaxed": 0.03}, "barrier_eV": {"r²SCAN": 0.41, "HSE06": 0.31, "DD-PBE0": 0.3, "HISS": 0.15, "HSE06, relaxed": 0.31}, "barrier's_range_across_methods": {"eV": 0.26, "percent_of_their_mean": 89}, "zero-point_change_eV": 0.02, "other_saddles_that_slow_it": [{"over_r²SCAN's_highest_eV": {"r²SCAN": -0.27, "HSE06": -0.14, "DD-PBE0": -0.13, "HISS": 0.04}, "imaginary_wavenumber_cm⁻¹": 128, "zero-point_change_eV": -0.02, "prefactor_THz": {"100 °C": 7.3, "250 °C": 7.1, "400 °C": 7.0}}], "rates": {"100 °C": {"prefactor_THz": 0.89, "log10_of_the_rate_per_second": {"r²SCAN": 6.4, "HSE06": 7.7, "DD-PBE0": 8.0, "HISS": 9.8, "HSE06, relaxed": 7.7}, "range_in_decades": 3.4, "H's_rate_over_D's": 1.3}, "250 °C": {"prefactor_THz": 1.0, "log10_of_the_rate_per_second": {"r²SCAN": 8.1, "HSE06": 9.0, "DD-PBE0": 9.2, "HISS": 10.5, "HSE06, relaxed": 9.0}, "range_in_decades": 2.4, "H's_rate_over_D's": 1.2}, "400 °C": {"prefactor_THz": 1.1, "log10_of_the_rate_per_second": {"r²SCAN": 9.0, "HSE06": 9.7, "DD-PBE0": 9.8, "HISS": 10.8, "HSE06, relaxed": 9.7}, "range_in_decades": 1.9, "H's_rate_over_D's": 1.2}}, "notes": ["Its rates, and H's over D's (in r²SCAN), count the other saddle given too, while the barrier and the prefactor beside them are those of r²SCAN's highest alone. A height over it is from single points at both saddles, as the search left them, with spin tested only at a narrow gap. Relaxed HSE06 takes HSE06's."]}]}], "note_on_the_runs": "A run of rough relaxations has up to four, with the time of all and the steps of the longest.", "run_times": ["rough r²SCAN relaxations of a search, in our DFT code, 10 runs (163 atoms): 154 to 1,901 s each on 4 vCPUs (AMD EPYC, Intel Xeon).", "rough r²SCAN bands, with their saddles and descents, in our DFT code, 41 runs (163 atoms): 183 to 4,158 s each on 4 vCPUs (AMD EPYC, Intel Xeon).", "r²SCAN saddle search and single point, in our DFT code, 5 runs (163 atoms): 207 to 456 s each on 8 vCPUs (AMD EPYC, Intel Xeon).", "single points in HSE06, DD-PBE0, HISS, with the search for lower states, in our DFT code, 8 runs (163 atoms): 631 to 1,843 s each on 16 vCPUs (AMD EPYC, Intel Xeon).", "HSE06 saddle search and single point, in our DFT code, 4 runs (163 atoms): 653 to 1,816 s each on 16 vCPUs (AMD EPYC, Intel Xeon).", "r²SCAN relaxation and single point, in our DFT code, 4 runs (163 atoms): 176 to 516 s each on 8 vCPUs (AMD EPYC, Intel Xeon).", "HSE06 relaxation and single point, in our DFT code, 4 runs (163 atoms): 407 to 614 s each on 16 vCPUs (AMD EPYC, Intel Xeon).", "the whole cell's rough r²SCAN force constants, by finite differences, in our DFT code, 7 runs (163 atoms): 184 to 215 s each on one H100.", "single points in r²SCAN, HSE06, DD-PBE0, HISS, with the search for lower states, in our DFT code, 2 runs (163 atoms): 42 to 54 s each on one H100."]}